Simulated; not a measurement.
{"formula": "Y3RhIrPtZn3", "space_group": "P-6", "property": "electric field gradients and quadrupole couplings", "method": {"name": "r²SCAN", "program": "dft", "known_error": "These runs use's own PAW data, which differ from the ground state's."}, "notes": ["The gradients are for atoms at rest. Vzz is the tensor's principal value of largest size. A coupling is the size of eQVzz/h, for the isotope's tabulated quadrupole moment Q (Stone, IAEA, INDC(NDS)-0833, 2021).", "Spin–orbit coupling is left out, which can move the gradients at and beside Ir and Pt. In our tests it moved some heavy elements' by next to nothing, and Bi's in Bi₂Se₃ by over half.", "We haven't compared a gradient at Pt with measurement, so the known error doesn't cover it."], "caution": "Some of these results are doubtful; see the notes after them.", "values": {"sites": {"Y": {"Vzz_1e21_V_per_m2": 3.0, "asymmetry": 0.72}, "Rh": {"Vzz_1e21_V_per_m2": -1.01, "asymmetry": 0.0}, "Ir": {"Vzz_1e21_V_per_m2": 26.9, "asymmetry": 0.0, "Vzz_axis": "along c", "isotope": "191Ir", "quadrupole_coupling_size_MHz": 531, "highest_NQR_line_MHz": 265}, "Pt": {"Vzz_1e21_V_per_m2": 21.3, "asymmetry": 0.0}, "Zn": {"Vzz_1e21_V_per_m2": -2.23, "asymmetry": 0.57, "isotope": "67Zn", "quadrupole_coupling_size_MHz": 6.59, "highest_NQR_line_MHz": 1.87}}}, "structure": {"cell": {"a": 7.154, "c": 3.872}, "sites": [["Y", "3j", 0.0063, 0.4076, 0], ["Rh", "1a", 0, 0, 0], ["Ir", "1d", "1/3", "2/3", 0.5], ["Pt", "1f", "2/3", "1/3", 0.5], ["Zn", "3k", 0.0039, 0.7571, 0.5]], "relaxed_in": "r²SCAN", "starting_structure": "a calculated one from the Open Quantum Materials Database"}, "ground_state": {"method": "r²SCAN", "program": "dft", "energy_above_hull_meV_per_atom": 6, "magnetic_order": "none"}, "notes_on_the_results": {"notes": ["By Löwdin's projections in the DFT code, Ir's d orbitals hold 8.34 electrons, and dxy + dx²−y² − (dxz + dyz)/2 − dz² is +0.03, with z along the axis of Vzz. These counts move charge from anions to cations, so they compare only between sites with like neighbours, and to about 0.03 electron. A positive imbalance makes Vzz more positive, but uneven p orbitals, which aren't counted, often outweigh it.", "The gradient at Pt is what is left of large parts that cancel.", "The gradient at Ir is less sure than the known error says.", "At Y, Rh, Pt and Zn, a coarser mesh of k-points may change the gradient by up to a quarter, or by 0.04 × 10²¹ V/m² where it is small."]}, "run_times": {"this_property": ["r²SCAN single point with electric field gradients (9 atoms, 3,024 k-points): 86 s on 4 vCPUs (Intel Xeon).", "r²SCAN single point with electric field gradients on a coarser k-mesh as a check (9 atoms, 1,377 k-points): 38 s on 4 vCPUs (Intel Xeon).", "r²SCAN single point (9 atoms, 637 k-points): 34 s on 4 vCPUs (AMD EPYC).", "Together these used 11 vCPU-minutes."]}}